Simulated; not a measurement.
{"formula": "ZrIrB4", "space_group": "Pbam", "property": "electric field gradients and quadrupole couplings", "method": {"name": "r²SCAN", "program": "dft", "known_error": "These runs use's own PAW data, which differ from the ground state's."}, "notes": ["The gradients are for atoms at rest. Vzz is the tensor's principal value of largest size. A coupling is the size of eQVzz/h, for the isotope's tabulated quadrupole moment Q (Stone, IAEA, INDC(NDS)-0833, 2021). A site's number counts its element's sites in the structure's order.", "Spin–orbit coupling is left out, which can move the gradients at and beside Ir. In our tests it moved some heavy elements' by next to nothing, and Bi's in Bi₂Se₃ by over half."], "caution": "Some of these results are doubtful; see the notes after them.", "structure": {"cell": {"a": 5.902, "b": 11.449, "c": 3.437}, "sites": [["Zr", "4g", 0.1287, 0.1476, 0], ["Ir", "4g", 0.1415, 0.4016, 0], ["B", "4h", 0.0303, 0.6932, 0.5], ["B", "4h", 0.1171, 0.5473, 0.5], ["B", "4h", 0.1299, 0.968, 0.5], ["B", "4h", 0.1989, 0.8121, 0.5]], "relaxed_in": "r²SCAN", "starting_structure": "a calculated one from the Alexandria database"}, "values": {"sites": {"Zr": {"Vzz_1e21_V_per_m2": -0.84, "asymmetry": 0.02, "isotope": "91Zr", "quadrupole_coupling_size_MHz": 3.56, "highest_NQR_line_MHz": 1.07}, "Ir": {"Vzz_1e21_V_per_m2": 2.08, "asymmetry": 0.45, "Vzz_axis": "at 52° to its shortest bond (to B)", "isotope": "191Ir", "quadrupole_coupling_size_MHz": 41.0, "highest_NQR_line_MHz": 21.2}, "B1": {"Vzz_1e21_V_per_m2": -0.94, "asymmetry": 0.32, "isotope": "11B", "quadrupole_coupling_size_MHz": 0.927, "highest_NQR_line_MHz": 0.471}, "B2": {"Vzz_1e21_V_per_m2": 1.21, "asymmetry": 0.43, "isotope": "11B", "quadrupole_coupling_size_MHz": 1.19, "highest_NQR_line_MHz": 0.612}, "B3": {"Vzz_1e21_V_per_m2": 0.81, "asymmetry": 0.68, "isotope": "11B", "quadrupole_coupling_size_MHz": 0.79, "highest_NQR_line_MHz": 0.424}, "B4": {"Vzz_1e21_V_per_m2": -0.92, "asymmetry": 0.19, "isotope": "11B", "quadrupole_coupling_size_MHz": 0.901, "highest_NQR_line_MHz": 0.453}}}, "ground_state": {"method": "r²SCAN", "program": "dft", "energy_above_hull_meV_per_atom": 68, "magnetic_order": "none"}, "notes_on_the_results": {"notes": ["At Ir, a coarser mesh of k-points changes the gradient by 10%.", "By Löwdin's projections in the DFT code, Ir's d orbitals hold 7.75 electrons, and dxy + dx²−y² − (dxz + dyz)/2 − dz² is −0.10, with z along the axis of Vzz. These counts move charge from anions to cations, so they compare only between sites with like neighbours, and to about 0.03 electron. A positive imbalance makes Vzz more positive, but uneven p orbitals, which aren't counted, often outweigh it.", "The gradient at Ir is less sure than the known error says.", "At Zr, B1, B2, B3 and B4, a coarser mesh of k-points may change the gradient by up to a quarter, or by 0.04 × 10²¹ V/m² where it is small."]}, "run_times": {"this_property": ["r²SCAN single point with electric field gradients (24 atoms, 832 k-points): 79 s on 4 vCPUs (Intel Xeon).", "r²SCAN single point with electric field gradients on a coarser k-mesh as a check (24 atoms, 360 k-points): 83 s on 4 vCPUs (Intel Xeon).", "r²SCAN single point (24 atoms, 360 k-points): 12 s on 16 vCPUs (AMD EPYC).", "Together these used 14 vCPU-minutes."]}}